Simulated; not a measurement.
{"material": "amorphous SiO₂/largely crystalline HfO₂ with an oxide layer of 75% Sc and 25% Ba", "family": "dipole layers between amorphous silica and largely crystalline hafnia", "design": {"dopant": "Ba", "codopant": "Sc", "share": 75}, "added_cations_1e14_per_cm2": {"Ba": 1.81, "Sc": 5.44}, "method": "Learned potentials made this structure. NEP89 quenched the two films, and PET-MAD relaxed them, and then, with every mass set to 25 u, melted the middle of the stack at 5000 K, held it at 3200 K for 4.5 ps, cooled it to 1400 K in 9 ps and then to 100 K, and relaxed it. r²SCAN at 500 eV (PAW, Γ point, dipole correction) then relaxed it for up to 12 steps, towards 0.12 eV/Å. Atoms tagged 0 stayed where the potentials put them, and those tagged 2 moved as one body. The undoped stacks' and crystalline oxides' values were calculated beforehand in the DFT code, with the same PAW files. A threshold shift is the vacuum step of a blank, which is the same stack with a layer of HfO₂, less this stack's.", "check_against_measurements": "This method missed its check: for six elements, differences between mean shifts were 0.32 V off, where 0.25 was allowed and predicting no change gives 0.44. That supports a large change's direction, and not its size. The other quantities are unchecked. No measured shift was compared for Ba. Measured with Sc alone, in other stacks: −0.05 V for a whole film of its oxide, with fixed charge taken out (Adachi et al., ECS Transactions 11(4), 157, 2007).", "limits": "There is no silicon channel, gate metal or fixed charge, and the layer was put at the interface by hand. The potentials have no explicit long-range electrostatics. PET-MAD's energies favour large dipoles more than r²SCAN's do, so it probably exaggerates differences between layers. The slab's free faces can set its gap. The melt's height is fixed by an assumed volume for each oxide, which the added thickness mostly repeats.", "note": "This is one small glass. Its step scatters from glass to glass by 0.6 to 1.2 V, depending on the layer, so only the mean of many is a prediction. A state's shares are as the DFT code divides it among the atoms, and another division would give other shares.", "zero_of_the_shifts": "The blank only adds HfO₂ to HfO₂, which should shift nothing, yet its vacuum step lies 0.26 ± 0.05 V from that of the stack with no layer, for an unknown cause. So the zero of these shifts is unsure by about that much, and those from the blank were mostly more negative than the measured ones.", "threshold_shift_of_all_cells_V": {"mean": -0.555, "standard_error": 0.081, "cells": 128, "mean_from_the_stack_with_no_layer": -0.291}, "r2SCAN": {"vacuum_step_hafnia_less_silica_eV": -1.321, "slab_gap_eV": 3.831, "highest_filled_state_shares": {"O": 0.96, "Si": 0.03, "Hf": 0.0, "Sc": 0.01, "Ba": 0.0}, "lowest_empty_state_shares": {"O": 0.4, "Si": 0.0, "Hf": 0.59, "Sc": 0.01, "Ba": 0.0}, "threshold_shift_V": -0.229, "largest_force_left_eV_per_angstrom": 0.751, "dopants": {"Ba": {"effective_coordination_number": 6.61, "oxygen_bond_angstrom": 2.731, "share_of_its_oxygens_on_Si": 0.85, "share_of_its_oxygens_on_Hf": 0.15}, "Sc": {"effective_coordination_number": 4.84, "oxygen_bond_angstrom": 2.08, "share_of_its_oxygens_on_Si": 0.54, "share_of_its_oxygens_on_Hf": 0.54}}, "Si_O_Si_bridges": 39, "oxygens_on_one_Si": 18, "O_O_bonds": 0}, "structure_from_the_learned_potentials": {"cell_angstrom": [10.5, 10.5, 29.0], "elements": "O O Si O O O O O O O Si O O O Si Si O O Si Si O O Si Si O O Si O Si Si O Si Si Si Si Si O Si Si O Si O Si O O O O O Si O O O O O O Si O O O O O O O Si O O Si O O O O O Hf O O Hf O O O O O Hf Hf Hf O Hf O O O O Hf O O O Hf O O Hf Hf O O O O O O O Hf O O O Hf Hf Hf O O O O O O O O Hf O O O Hf Hf Hf O Hf O Hf O O Hf O O O O Hf Hf Hf O O O Sc O Sc Sc O O Ba Sc O Ba O O Sc O O O O Sc", "tags": "0101110100101101000010010111110001110000000001010000111101111101111110002112122122111122222122111122112112122111211221212211211212222112112212211111111111111111111", "positions_angstrom": [[8.918, 8.432, 8.456], [6.538, 7.29, 17.874], [9.775, 1.052, 7.222], [7.86, 9.874, 10.286], [9.952, 8.209, 10.884], [5.491, 0.283, 11.033], [4.837, 8.443, 8.054], [9.672, 5.593, 11.025], [6.283, 1.078, 8.67], [0.777, 1.049, 6.635], [4.506, 8.927, 14.174], [5.702, 6.305, 5.626], [0.419, 0.884, 11.432], [5.218, 6.455, 10.059], [7.134, 6.383, 6.498], [2.173, 0.213, 15.076], [3.78, 4.45, 5.371], [2.109, 9.531, 5.51], [1.842, 8.138, 6.352], [5.511, 2.351, 8.024], [2.51, 1.828, 14.774], [2.535, 3.349, 7.324], [4.111, 5.93, 6.022], [8.856, 4.293, 10.576], [6.579, 3.515, 7.802], [10.468, 6.977, 13.182], [0.174, 1.751, 10.1], [1.598, 6.415, 11.226], [0.052, 6.83, 11.594], [8.576, 8.433, 10.019], [4.159, 5.885, 7.645], [8.142, 3.76, 7.524], [2.794, 3.078, 8.894], [8.946, 1.831, 18.047], [2.333, 4.943, 11.334], [9.623, 3.072, 15.235], [8.94, 2.442, 6.923], [2.239, 0.499, 6.208], [9.228, 8.556, 6.866], [8.087, 7.658, 6.096], [5.133, 6.892, 8.489], [8.111, 5.044, 6.498], [3.501, 2.99, 6.06], [4.367, 2.756, 9.093], [4.866, 2.257, 6.55], [1.657, 2.067, 9.445], [2.849, 6.98, 5.703], [7.289, 4.706, 11.033], [3.508, 9.333, 8.384], [3.264, 0.193, 7.49], [6.653, 6.576, 8.04], [2.259, 8.384, 7.92], [9.798, 2.537, 16.85], [9.889, 3.037, 10.794], [1.493, 3.951, 12.336], [3.964, 10.321, 11.406], [0.204, 7.961, 6.408], [2.531, 4.397, 9.81], [7.497, 1.825, 11.021], [6.072, 6.296, 12.63], [7.555, 7.339, 10.59], [1.019, 10.009, 14.196], [8.663, 4.085, 9.034], [6.839, 0.656, 10.185], [3.422, 9.692, 9.968], [8.918, 2.715, 19.448], [6.51, 6.216, 11.107], [3.206, 1.127, 11.987], [8.321, 10.357, 20.129], [9.102, 10.183, 6.613], [2.8, 1.732, 5.278], [9.939, 0.973, 8.842], [10.27, 7.991, 23.296], [5.04, 5.148, 19.887], [8.481, 5.159, 20.082], [6.77, 2.743, 23.298], [5.036, 4.894, 16.839], [1.523, 4.036, 23.67], [3.27, 1.268, 21.909], [5.164, 10.407, 20.071], [10.268, 9.242, 21.712], [3.27, 2.742, 23.296], [10.384, 4.193, 19.675], [10.02, 9.414, 19.616], [8.81, 7.504, 16.454], [6.47, 3.536, 16.198], [8.52, 1.597, 23.722], [3.27, 6.519, 21.91], [6.771, 6.518, 21.91], [8.518, 9.286, 23.67], [8.52, 5.406, 22.198], [8.584, 7.911, 19.455], [10.271, 6.52, 21.906], [1.519, 1.595, 23.72], [1.663, 1.109, 18.247], [2.744, 4.885, 14.847], [6.058, 9.159, 14.608], [3.529, 3.36, 15.775], [3.27, 7.992, 23.297], [5.02, 1.596, 23.722], [7.323, 2.003, 17.813], [5.139, 2.082, 16.396], [10.27, 1.269, 21.91], [1.401, 0.099, 16.533], [8.006, 3.107, 15.029], [5.021, 6.846, 23.722], [4.75, 6.377, 18.283], [6.769, 9.241, 21.714], [10.269, 3.993, 21.716], [5.116, 2.724, 19.326], [6.748, 8.93, 19.56], [8.435, 6.435, 18.032], [6.771, 7.991, 23.297], [1.142, 7.158, 15.839], [7.395, 4.625, 17.814], [5.016, 4.037, 23.671], [8.517, 4.038, 23.672], [0.414, 8.383, 18.133], [6.77, 1.269, 21.91], [8.824, 9.929, 15.518], [8.522, 6.845, 23.722], [5.02, 0.156, 22.197], [6.536, 9.902, 17.815], [1.333, 2.704, 19.58], [3.27, 3.992, 21.712], [3.181, 3.826, 19.432], [6.93, 3.67, 19.545], [1.519, 0.156, 22.195], [10.29, 2.132, 14.11], [5.02, 5.406, 22.198], [5.019, 9.286, 23.67], [8.519, 0.157, 22.197], [6.77, 3.991, 21.714], [3.771, 5.038, 12.05], [3.509, 9.23, 19.618], [1.518, 9.286, 23.668], [9.983, 0.578, 18.348], [1.583, 5.214, 20.156], [3.27, 9.24, 21.713], [10.27, 2.742, 23.298], [1.46, 6.712, 17.678], [1.519, 5.406, 22.198], [1.519, 6.846, 23.722], [5.216, 3.852, 14.541], [4.058, 7.433, 14.552], [4.51, 5.728, 13.756], [3.605, 9.978, 15.07], [0.957, 5.73, 14.382], [7.272, 8.909, 16.134], [3.159, 7.783, 18.203], [5.026, 7.87, 19.853], [8.966, 0.113, 12.974], [1.434, 2.012, 12.812], [2.916, 5.27, 18.071], [5.44, 2.898, 12.076], [1.521, 10.253, 19.962], [10.249, 4.542, 15.262], [10.487, 8.992, 15.881], [10.327, 5.516, 18.131], [3.451, 0.2, 18.257], [2.796, 2.71, 17.612], [4.162, 9.214, 12.582], [5.345, 1.039, 18.122]]}, "structure_after_r2SCAN": {"cell_angstrom": [10.5, 10.5, 29.0], "elements": "O O Si O O O O O O O Si O O O Si Si O O Si Si O O Si Si O O Si O Si Si O Si Si Si Si Si O Si Si O Si O Si O O O O O Si O O O O O O Si O O O O O O O Si O O Si O O O O O Hf O O Hf O O O O O Hf Hf Hf O Hf O O O O Hf O O O Hf O O Hf Hf O O O O O O O Hf O O O Hf Hf Hf O O O O O O O O Hf O O O Hf Hf Hf O Hf O Hf O O Hf O O O O Hf Hf Hf O O O Sc O Sc Sc O O Ba Sc O Ba O O Sc O O O O Sc", "tags": "0101110100101101000010010111110001110000000001010000111101111101111110002112122122111122222122111122112112122111211221212211211212222112112212211111111111111111111", "positions_angstrom": [[8.918, 8.432, 8.456], [6.978, 7.164, 17.522], [9.775, 1.052, 7.222], [7.99, 9.987, 10.269], [9.986, 8.213, 10.865], [5.584, 0.173, 10.987], [4.837, 8.443, 8.054], [9.613, 5.606, 11.118], [6.283, 1.078, 8.67], [0.777, 1.049, 6.635], [4.901, 8.944, 14.008], [5.702, 6.305, 5.626], [0.32, 0.824, 11.37], [5.23, 6.48, 10.064], [7.134, 6.383, 6.498], [2.508, 0.048, 14.791], [3.78, 4.45, 5.371], [2.109, 9.531, 5.51], [1.842, 8.138, 6.352], [5.511, 2.351, 8.024], [2.714, 1.692, 14.534], [2.535, 3.349, 7.324], [4.111, 5.93, 6.022], [8.827, 4.315, 10.582], [6.579, 3.515, 7.802], [10.446, 7.006, 13.227], [0.134, 1.768, 10.094], [1.531, 6.348, 11.315], [0.01, 6.86, 11.624], [8.608, 8.499, 10.026], [4.159, 5.885, 7.645], [8.142, 3.76, 7.524], [2.794, 3.078, 8.894], [9.242, 1.589, 17.854], [2.385, 4.944, 11.382], [9.838, 2.91, 15.086], [8.94, 2.442, 6.923], [2.239, 0.499, 6.208], [9.228, 8.556, 6.866], [8.087, 7.658, 6.096], [5.133, 6.892, 8.489], [8.111, 5.044, 6.498], [3.501, 2.99, 6.06], [4.367, 2.756, 9.093], [4.866, 2.257, 6.55], [1.633, 2.121, 9.484], [2.849, 6.98, 5.703], [7.269, 4.778, 10.957], [3.508, 9.333, 8.384], [3.264, 0.193, 7.49], [6.653, 6.576, 8.04], [2.259, 8.384, 7.92], [10.024, 2.475, 16.701], [9.874, 3.06, 10.816], [1.611, 3.858, 12.349], [4.072, 10.205, 11.356], [0.204, 7.961, 6.408], [2.66, 4.385, 9.873], [7.411, 1.944, 10.947], [6.148, 6.321, 12.636], [7.537, 7.456, 10.592], [1.5, 9.912, 13.72], [8.663, 4.085, 9.034], [6.874, 0.684, 10.157], [3.435, 9.626, 9.96], [9.254, 2.479, 19.233], [6.531, 6.291, 11.105], [3.306, 1.022, 11.862], [8.675, 10.157, 19.684], [9.102, 10.183, 6.613], [2.8, 1.732, 5.278], [9.939, 0.973, 8.842], [10.642, 7.8, 22.853], [5.489, 4.96, 19.46], [8.867, 4.962, 19.632], [7.142, 2.552, 22.855], [5.591, 5.265, 16.052], [1.895, 3.845, 23.227], [3.642, 1.077, 21.465], [5.523, 10.211, 19.628], [10.64, 9.052, 21.269], [3.642, 2.551, 22.853], [10.747, 3.948, 19.224], [10.397, 9.156, 19.195], [9.154, 7.218, 16.023], [6.703, 3.579, 15.707], [8.892, 1.406, 23.279], [3.642, 6.328, 21.467], [7.143, 6.327, 21.467], [8.89, 9.095, 23.227], [8.892, 5.215, 21.754], [8.948, 7.701, 19.066], [10.643, 6.329, 21.463], [1.891, 1.404, 23.277], [1.969, 0.841, 17.861], [2.896, 4.787, 14.858], [6.47, 9.272, 14.204], [3.713, 3.143, 15.482], [3.642, 7.801, 22.854], [5.391, 1.405, 23.279], [7.631, 1.751, 17.656], [5.437, 2.198, 16.245], [10.641, 1.078, 21.466], [1.678, -0.216, 16.164], [8.239, 2.768, 14.72], [5.392, 6.655, 23.279], [5.176, 6.226, 17.864], [7.141, 9.05, 21.27], [10.641, 3.802, 21.273], [5.392, 2.51, 19.015], [7.128, 8.742, 19.115], [8.834, 6.216, 17.644], [7.143, 7.8, 22.854], [1.511, 6.949, 15.448], [7.641, 4.446, 17.42], [5.388, 3.846, 23.228], [8.888, 3.847, 23.229], [0.843, 7.964, 17.932], [7.142, 1.078, 21.467], [9.162, 9.64, 15.095], [8.894, 6.654, 23.279], [5.392, -0.036, 21.754], [6.881, 9.721, 17.363], [1.688, 2.462, 19.237], [3.642, 3.801, 21.269], [3.539, 3.576, 19.058], [7.243, 3.463, 19.151], [1.89, -0.035, 21.752], [10.571, 1.907, 14.084], [5.392, 5.215, 21.755], [5.391, 9.095, 23.227], [8.89, -0.034, 21.754], [7.141, 3.8, 21.271], [3.727, 5.26, 12.188], [3.86, 9.006, 19.177], [1.89, 9.096, 23.225], [10.328, 0.356, 17.963], [1.954, 5.022, 19.676], [3.642, 9.05, 21.27], [10.642, 2.551, 22.855], [1.87, 6.412, 17.258], [1.891, 5.215, 21.755], [1.89, 6.655, 23.279], [5.319, 3.636, 14.168], [4.551, 7.538, 14.679], [4.719, 5.755, 13.932], [4.043, 10.065, 14.856], [1.16, 5.465, 14.042], [7.615, 8.626, 15.749], [3.54, 7.512, 17.814], [5.406, 7.688, 19.429], [8.578, 0.544, 12.984], [1.535, 1.732, 12.681], [3.481, 4.947, 17.602], [5.207, 3.029, 11.698], [1.891, 10.03, 19.553], [10.339, 4.414, 14.93], [10.805, 8.595, 14.992], [10.711, 5.228, 17.656], [3.788, -0.026, 17.826], [3.028, 2.45, 17.252], [4.315, 9.057, 12.476], [5.69, 0.843, 17.765]]}, "run_times": ["melt and quench of 2 cells with the learned potential PET-MAD, 64 runs (163 atoms): 2,089 to 5,390 s each on 4 vCPUs (AMD EPYC, Intel Xeon).", "r²SCAN relaxation, 128 runs (163 atoms): 116 to 1,160 s each on 16 vCPUs (AMD EPYC, Intel Xeon).", "HSE06 single point, 4 runs (163 atoms): 442 to 1,558 s each on 16 vCPUs (AMD EPYC, Intel Xeon)."]}